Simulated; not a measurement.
{"formula": "LaIrSn2", "space_group": "Cmcm", "property": "Bader charges", "method": {"name": "r²SCAN, with Bader's analysis of the density", "program": "our DFT code", "known_error": "In our tests on over 100 crystals, our DFT code's and VASP's mean charges of an element differed by 0.01 e in the median, and by about 0.3 e at most, in perchlorates, where our DFT code's match a calculation with all the electrons."}, "notes": ["Sites are numbered by element in the order of the structure's list, and are given only where an element's atoms differ by 0.05 e or more.", "A Bader charge is not an oxidation state: in a salt it's usually smaller, and in an alloy it also counts how the atoms share the space.", "Our own script averages the atoms' charges, and gives any maximum of the density on a bond between two like atoms of a non-metal or metalloid to those atoms.", "Electrons between the atoms, as in an electride, count as an atom's unless the density has a maximum there.", "The values leave out spin–orbit coupling."], "structure": {"cell": {"a": 4.564, "b": 19.001, "c": 4.627}, "sites": [["La", "4c", 0, 0.1139, 0.25], ["Ir", "4c", 0, 0.322, 0.25], ["Sn", "4c", 0, 0.4566, 0.25], ["Sn", "4c", 0, 0.749, 0.25]], "relaxed_in": "r²SCAN", "starting_structure": "a calculated one from the Alexandria database"}, "values": {"mean_charges_e": {"La": 1.57, "Ir": -1.55, "Sn": -0.01}, "charges_of_unlike_sites_e": {"Sn1": -0.47, "Sn2": 0.44}, "mean_basin_volumes_Å3": {"La": 23.9, "Ir": 26.1, "Sn": 25.2}}, "ground_state": {"method": "r²SCAN", "program": "our DFT code", "energy_above_hull_meV_per_atom": 13, "magnetic_order": "none"}, "notes_on_the_results": {"notes": ["The remaining notes are on the crystal's structure and ground state.", "The crystal lies 13 meV per atom above another structure of this formula, one built by analogy with a form of LaRhSn₂, in space group Cmcm too but with its atoms arranged differently."]}, "run_times": {"this_property": ["Our DFT code, r²SCAN single point with Bader charges (8 atoms, 540 k-points): 39 s on 4 vCPUs (Intel Xeon)."]}}